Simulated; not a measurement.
{"material": "amorphous Ge₃₇Se₆₃", "family": "infrared chalcogenide glasses", "design": {"base": "Ge", "second": "Se", "second_percent": 63, "third": null, "third_percent": 0, "fourth": null, "fourth_percent": 0}, "nominal_atomic_percent": {"Ge": 37.0, "Se": 63.0}, "method": "One cell of this glass, which learned potentials quenched from the melt and DFT then relaxed. One cell's values scatter about the glass's. The melts were cooled under a load, which was chosen to bring six trial glasses near their measured densities. So fast a quench leaves more disorder than a real glass has, and the composition may really crystallise or unmix. VASP then calculated the cells in r²SCAN+rVV10 at one k-point, without spin. A learned potential proposes how the ions follow a strain or a field, and directions in which it slides are pinned. That can leave one cell's modulus a fifth too high. The moduli are Voigt's averages, an upper bound. Neighbours are counted within 0.4 Å of the sum of their covalent radii but not across four-membered rings, and their means are over the atoms. The mean bond length averages each kind of bond's median. The formation energy is from the elements' crystals and molecules, with no correction. The electrons' responses are plain r²SCAN's. The spectrum is of independent electrons on a finer mesh, with the empty bands raised by HSE06's shift. Tauc's line is fitted where α is 100,000 to 400,000 per cm. The index is at 1550 nm, from that spectrum alone. The index leaves out the defects' absorption, below the Tauc gap or under 0.25 eV in r²SCAN. A nearly gapless cell's index can be a fifth from the others'.", "check_against_measurements": {"summary": "Against measurements on chalcogenide films and glasses, this method's mean error, and its root-mean-square error in a change, were: density 3% low and 4% (32 cases, and 1 with no value); Young's modulus 14% low and 20% (32 cases); index 7% high and 11% (18 cases); dielectric constant κ 4% high and 24% (8 cases, and 2 with no value); Tauc gap 22% low and 29% (27 cases). Over amorphous materials of all sorts, they were 1% high and 2% for 50 bond lengths, and 1% high and 13% for 53 coordination numbers. Between like materials the Tauc gap did no better than predicting no change. There were too few cases to judge dielectric constant κ. No formation energy or thermal conductivity was compared.", "properties": {"density": {"bar": "met", "least_change_taken_as_resolved": "10%"}, "Young's modulus": {"bar": "missed, with an error in a change of 20%, against a bar of 13% and 44% for predicting no change", "least_change_taken_as_resolved": "22%"}, "refractive index": {"bar": "missed, with an error in a change of 11%, against a bar of 3.5% and 22% for predicting no change", "least_change_taken_as_resolved": "13%"}, "mean bond length": {"bar": "missed, with an error in a change of 2.7% among films, against a bar of 2% and 22% for predicting no change", "least_change_taken_as_resolved": "4%"}, "mean coordination number": {"bar": "missed, with an error in a change of 13% (15% among films), against a bar of 10% and 69% for predicting no change", "least_change_taken_as_resolved": "17%"}}, "failed": {"Tauc gap, between like materials": "an error in a change of 29%, against a bar of 9% and 24% for predicting no change"}}, "atoms_in_the_cell": {"Ge": 37, "Se": 63}, "density_g_per_cm3": 4.405, "youngs_modulus_gpa": 18.653, "mean_coordination": 2.72, "mean_bond_length_angstrom": 2.395, "formation_energy_ev_per_atom": -0.191, "static_dielectric_constant": 10.919, "refractive_index": 2.682, "tauc_gap_ev": 1.475, "bulk_modulus_gpa": 15.579, "shear_modulus_gpa": 7.172, "electronic_dielectric_constant": 6.903, "hse06_gap_between_levels_at_gamma_ev": 1.424, "failures": [], "structure_from_the_learned_potential": {"cubic_cell_side_angstrom": 14.227, "positions_angstrom": {"Ge": [[5.025, 6.521, 10.393], [2.197, 8.683, 8.543], [13.917, 13.335, 12.663], [6.984, 4.645, 2.137], [9.493, 10.79, 5.86], [1.652, 0.146, 6.56], [6.041, 11.72, 2.016], [7.592, 7.586, 7.058], [4.668, 5.029, 14.173], [12.264, 5.344, 9.717], [13.149, 6.988, 2.842], [5.788, 1.261, 7.132], [7.871, 13.188, 0.139], [1.459, 9.522, 5.381], [13.879, 7.119, 7.223], [9.672, 7.856, 10.053], [2.315, 11.615, 12.735], [12.114, 2.366, 3.312], [0.973, 11.697, 8.803], [0.709, 5.43, 11.482], [4.139, 13.417, 9.872], [11.825, 12.514, 6.693], [6.865, 9.476, 4.678], [11.337, 8.063, 0.089], [1.667, 2.796, 0.908], [12.649, 2.147, 11.08], [7.748, 6.657, 13.182], [7.211, 4.161, 5.691], [2.421, 5.5, 3.112], [13.341, 9.939, 2.153], [12.69, 1.617, 6.207], [4.539, 2.581, 3.958], [5.144, 2.825, 10.354], [7.27, 0.829, 11.611], [11.849, 1.721, 0.305], [8.463, 10.063, 12.248], [2.645, 10.661, 2.184]], "Se": [[2.107, 5.242, 0.539], [2.943, 7.9, 10.63], [11.04, 6.454, 2.062], [13.346, 3.339, 1.401], [5.975, 11.881, 13.867], [11.039, 6.902, 8.36], [0.044, 11.012, 12.319], [0.078, 8.074, 1.026], [7.87, 5.334, 7.64], [7.537, 2.806, 10.376], [13.283, 0.497, 4.167], [12.521, 6.006, 11.908], [7.849, 8.989, 8.92], [10.219, 1.777, 2.032], [8.003, 12.996, 2.478], [14.107, 9.029, 8.859], [1.964, 13.92, 13.201], [11.397, 3.167, 9.294], [10.948, 12.058, 4.511], [4.008, 12.488, 2.933], [0.528, 2.875, 11.751], [4.896, 4.48, 5.314], [6.013, 2.43, 2.129], [5.359, 6.272, 2.049], [2.948, 8.76, 3.529], [3.212, 9.956, 14.21], [2.223, 2.843, 3.494], [13.053, 8.892, 4.326], [4.792, 0.755, 11.692], [9.091, 8.44, 5.167], [14.197, 12.288, 6.514], [0.078, 5.32, 3.973], [8.261, 4.641, 0.116], [11.262, 10.385, 1.212], [5.546, 8.003, 5.95], [4.364, 2.833, 8.16], [8.799, 5.952, 11.17], [11.513, 3.484, 5.304], [3.933, 11.304, 10.955], [5.433, 7.231, 12.844], [12.569, 13.7, 0.371], [3.755, 4.468, 11.225], [9.616, 12.407, 12.822], [0.399, 2.099, 7.389], [0.249, 5.251, 8.864], [11.12, 0.374, 7.498], [6.087, 13.479, 8.448], [10.862, 2.52, 12.596], [6.406, 9.415, 2.405], [10.554, 10.938, 7.954], [4.678, 0.531, 5.183], [10.718, 9.507, 11.302], [8.537, 4.958, 3.919], [2.082, 0.025, 9.13], [7.236, 11.568, 5.706], [3.033, 10.72, 7.612], [0.574, 11.792, 2.344], [2.153, 7.284, 6.594], [8.705, 8.52, 0.063], [7.765, 1.252, 13.852], [7.929, 2.007, 6.432], [8.356, 13.08, 10.847], [12.857, 14.021, 10.651]]}}, "structure_relaxed_by_dft": {"cubic_cell_side_angstrom": 14.241, "positions_angstrom": {"Ge": [[5.15, 6.501, 10.446], [2.217, 8.652, 8.565], [13.965, 13.418, 12.737], [7.061, 4.605, 2.351], [9.494, 10.957, 5.383], [1.8, 0.029, 6.917], [5.937, 11.709, 1.964], [8.041, 7.327, 6.94], [4.758, 4.958, 0.026], [12.286, 5.399, 9.822], [13.1, 7.105, 2.814], [5.646, 1.056, 7.083], [7.897, 13.179, 0.157], [1.365, 9.509, 5.437], [13.88, 7.101, 7.229], [9.55, 7.807, 10.086], [2.341, 11.63, 12.76], [12.231, 2.434, 3.36], [0.771, 11.584, 8.807], [0.816, 5.445, 11.497], [4.142, 13.359, 9.953], [11.804, 12.605, 6.571], [6.935, 9.404, 4.513], [11.254, 8.104, 0.031], [1.699, 2.906, 0.841], [12.703, 2.202, 11.13], [7.792, 6.636, 13.341], [7.113, 4.057, 5.961], [2.482, 5.627, 3.092], [13.259, 10.068, 2.068], [12.893, 1.653, 6.257], [4.501, 2.603, 3.98], [5.222, 2.729, 10.311], [7.398, 0.774, 11.625], [11.901, 1.846, 0.33], [8.43, 10.033, 12.227], [2.557, 10.711, 2.169]], "Se": [[2.197, 5.385, 0.498], [2.982, 7.851, 10.625], [11.02, 6.46, 2.04], [13.403, 3.475, 1.429], [5.944, 11.993, 13.822], [10.953, 6.789, 8.414], [0.04, 11.078, 12.372], [0.008, 8.187, 0.986], [7.34, 5.13, 8.004], [7.612, 2.637, 10.199], [13.45, 0.583, 4.178], [12.671, 6.094, 11.998], [7.707, 8.752, 9.013], [10.306, 1.862, 2.096], [7.967, 12.878, 2.495], [14.118, 8.983, 8.942], [2.008, 13.925, 13.307], [11.45, 3.208, 9.358], [10.986, 12.48, 4.338], [3.91, 12.56, 2.86], [0.599, 2.879, 11.76], [4.831, 4.45, 5.371], [6.095, 2.388, 2.254], [5.435, 6.231, 2.135], [2.811, 8.82, 3.545], [3.212, 9.969, 14.237], [2.212, 2.974, 3.409], [12.894, 9.065, 4.241], [4.922, 0.703, 11.74], [9.273, 8.904, 4.258], [14.187, 12.334, 6.466], [0.099, 5.484, 3.939], [8.355, 4.65, 0.324], [11.204, 10.49, 1.065], [5.807, 7.953, 5.934], [4.262, 2.617, 8.191], [8.895, 5.882, 11.383], [11.707, 3.541, 5.368], [3.974, 11.245, 11.005], [5.451, 7.155, 12.972], [12.62, 13.84, 0.427], [3.896, 4.377, 11.258], [9.643, 12.298, 12.87], [0.607, 2.142, 7.4], [0.241, 5.271, 8.882], [11.293, 0.442, 7.557], [5.934, 13.277, 8.37], [10.925, 2.655, 12.639], [6.037, 9.406, 2.306], [10.452, 10.941, 7.583], [4.371, 0.516, 5.148], [10.683, 9.463, 11.296], [8.515, 4.92, 4.221], [2.016, 14.171, 9.479], [7.195, 11.622, 5.431], [2.906, 10.755, 7.647], [0.51, 11.898, 2.26], [2.15, 7.265, 6.594], [8.66, 8.564, 0.167], [7.889, 1.236, 13.868], [7.743, 1.761, 6.262], [8.463, 13.018, 10.879], [12.893, 14.084, 10.721]]}}, "run_times": ["melt and quench on a learned NEP in LAMMPS, and an anneal on PET-MAD-S 1.6, 6 runs (100 atoms): 695 to 2,226 s each on 4 vCPUs (AMD EPYC, Intel Xeon).", "r²SCAN+rVV10 relaxation in VASP, 6 runs (100 atoms): 314 to 1,450 s each on 16 vCPUs (AMD EPYC, Intel Xeon).", "r²SCAN response to a field in VASP, 4 runs (100 atoms): 1,008 to 1,135 s each on 16 vCPUs (Intel Xeon).", "r²SCAN+rVV10 force constants in VASP, 4 runs (100 atoms): 441 to 494 s each on 16 vCPUs (AMD EPYC, Intel Xeon).", "r²SCAN+rVV10 elastic constants in VASP, 6 runs (100 atoms): 695 to 1,020 s each on 16 vCPUs (AMD EPYC, Intel Xeon).", "HSE06 levels in VASP, 4 runs (100 atoms): 159 to 249 s each on 16 vCPUs (AMD EPYC, Intel Xeon).", "r²SCAN optical spectrum in VASP, 4 runs (100 atoms): 367 to 663 s each on 16 vCPUs (AMD EPYC, Intel Xeon)."]}